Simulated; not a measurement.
{"formula": "MgSiAsP", "space_group": "Cc", "property": "point defect", "of": {"defect": "interstitial H"}, "method": {"name": "r²SCAN supercell at one k-point, searched from several starting structures in PBEsol, corrected for its size, and set against HSE06's band edges", "program": "VASP 6.6.1, with our DFT code for the band edges and the permittivity, and pydefect 0.10.1 for the correction", "known_error": "Hydrogen's levels were 0.07 eV from measured ones on average in eight semiconductors; formation energies were 0.5 eV off for Schottky and Frenkel pairs, nearly all in halides, and a like calculation of neutral oxygen vacancies was 0.8 eV off."}, "notes": ["Charges from +1 to −1 were calculated, in a supercell of 48 atoms whose images lie 10.5 Å apart. There, at one mean-value k-point, away from Γ, VASP relaxed eleven defect structures with PBEsol, and then, with r²SCAN, the best at each charge that the defect held. A relaxation stops, often at its first step in the second functional, once it is predicted to gain under 4 meV more in the first or 8 meV in the second, and that gain is counted. One that runs out of steps may have up to 50 meV left. The size correction (after Kumagai and Oba) uses a static permittivity of 10.4 to 10.7 by axis.", "H₂ is taken as no richer than at 1000 K and 1 bar, and all else is at 0 K.", "Only its likeliest places were calculated, so a lower one may have been missed. Only the nearest neighbours are listed, so longer bonds may be left out.", "The remaining notes are on the crystal's structure and ground state.", "The gap in r²SCAN is typically 20 to 30% too narrow, by our tests."], "structure": {"cell": {"a": 8.232, "b": 8.232, "c": 6.594, "beta": 127.78}, "sites": [["Mg", "4a", 0, 0.1317, 0], ["Si", "4a", 0.0118, 0.3802, 0.4996], ["As", "4a", 0.1519, 0.1429, 0.7494], ["P", "4a", 0.1127, 0.3969, 0.2502]], "relaxed_in": "r²SCAN", "starting_structure": "a calculated one from the Open Quantum Materials Database"}, "values": {"host_band_gap_eV": 1.86, "stable_charges": [1, -1], "transition_levels": [{"charges": "+1/-1", "above_valence_band_eV": 1.26, "below_conduction_band_eV": 0.6}], "formation_energy_with_fermi_level_at_valence_band_top_eV": {"+1": 0.54, "-1": 3.07}, "formation_energy_with_fermi_level_in_mid_gap_eV": 1.47, "growth_for_these_energies": {"favours_the_defect": "most", "chemical_potentials_from_elements_at_0_K_eV": {"H": -0.71}, "in_equilibrium_with": ["H₂ gas at 1000 K and 1 bar"]}}, "ground_state": {"method": "r²SCAN", "program": "our DFT code", "energy_above_hull_meV_per_atom": 2, "magnetic_order": "none"}, "notes_on_the_results": {"notes": ["Aligned by the mean electrostatic potential, HSE06's valence-band top lies 0.26 eV below r²SCAN's, and its conduction-band bottom 0.07 eV above r²SCAN's, whose gap is 1.53 eV with the supercell's settings. Unless it is said below, a deep level stays put while those edges move, so its depth changes by that edge's shift.", "The level (+1/−1) takes more than one electron at once (negative U), and there the charge 0 lies 0.56 eV higher by a hydrogen-like estimate.", "At a charge of +1, it has 1 P at 1.41 Å. At a charge of −1, it has 1 Si at 1.58 Å."]}, "run_times": {"this_property": ["Our DFT code, r²SCAN single point (8 atoms, 60 k-points): 7 s on 4 vCPUs (AMD EPYC).", "Our DFT code, HSE06 single point with band energies (8 atoms, 60 k-points, bands at 4 k-points): 65 s on 16 vCPUs (AMD EPYC).", "Our DFT code, r²SCAN single point with band energies (8 atoms, 5×5×5 k-mesh, bands at 4 k-points): 13 s on 4 vCPUs (AMD EPYC).", "Our DFT code, r²SCAN DFPT Γ-point phonons, permittivity and Born charges with their ground state (8 atoms, 80 k-points, further k-points of its own for the field's response): 46 s on 16 vCPUs (AMD EPYC).", "pydefect, finite-size charge corrections, 14 runs: 1 to 3 s each on 4 vCPUs, summing to 29 s.", "Its runs, timed or not, include those on the perfect crystal, and any on an element, but not those behind its hull of competing phases."]}}